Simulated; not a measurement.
{"formula": "CsRbNiCl4", "space_group": "P2_1/m", "property": "refractive index and optical absorption", "method": {"name": "r²SCAN+U+rVV10 by independent particles, moved to HSE06's gap, without excitons, local fields, phonons or spin–orbit coupling", "program": "dft", "known_error": "We have no test on magnets, and in our tests on 54 other crystals with direct gaps over 1.2 eV, it missed the refractive index measured below the gap by 3% on average."}, "notes": ["In a magnet one shift for all transitions is crude, and those within an ion's own shell, which colour many such crystals, are missing.", "The onsets share the error of HSE06's gap. In our tests on 44 magnetic insulators of 3d metals, HSE06 missed the measured gap, mostly an edge of absorption, by 0.7 eV on average, and was usually too wide.", "The remaining notes are on the crystal's structure and ground state.", "In our tests on five chlorides and bromides, the gap in r²SCAN with a U was up to 1.5 eV too narrow.", "r²SCAN+U+rVV10 can choose the wrong magnetic order, or give one to a crystal that really has none."], "values": {"refractive_index_at_long_wavelengths": 1.67, "electronic_permittivity": 2.78, "refractive_index_at_589_nm": 1.69, "refractive_index_at_589_nm_by_polarisation": {"at 36° from a": 1.68, "along b": 1.68, "at 51° from c": 1.72}, "birefringence_at_long_wavelengths": 0.035, "birefringence_at_589_nm": 0.041, "abbe_number": 36, "onset_of_direct_absorption_at_1_per_μm_eV": 4.09, "onset_above_band_gap_eV": 0.18, "onset_of_direct_absorption_at_10_per_μm_eV": 4.79, "direct_absorption_at_589_nm_per_μm": 0, "efficiency_of_an_ideal_solar_cell_0.5_μm_thick_by_direct_absorption_percent": 0.0}, "structure": {"cell": {"a": 6.478, "b": 7.076, "c": 9.545, "beta": 104.98}, "sites": [["Cs", "2e", 0.2343, 0.25, 0.4078], ["Rb", "2e", 0.6629, 0.25, 0.9657], ["Ni", "2e", 0.1018, 0.25, 0.7885], ["Cl", "2e", 0.1871, 0.25, 0.0357], ["Cl", "2e", 0.7695, 0.25, 0.6411], ["Cl", "4f", 0.2781, -0.002, 0.7338]], "relaxed_in": "r²SCAN+U+rVV10 (U = 2.4 eV on Ni)", "starting_structure": "a calculated one from the Alexandria database"}, "ground_state": {"method": "r²SCAN+U+rVV10", "program": "dft", "energy_above_hull_meV_per_atom": 67, "magnetic_order": "antiferromagnetic"}, "notes_on_the_results": {"notes": ["Every transition is moved up by 0.98 eV, which makes the least direct gap 3.91 eV, as in HSE06. That is also its band gap.", "The transition across r²SCAN+U+rVV10's least direct gap is forbidden or nearly so: its Kane energy 2|p|²/m is under 0.01 eV. The first transition at that point whose mean Kane energy is 1 eV or more lies 2.74 eV higher.", "Some polarisation reaches 1 per μm at 4.01 eV, and at 4.22 eV all of them do, a spread of 0.21 eV. The first polarisation lies at 53° from a and the last nearly perpendicular to the ab plane, 34° apart. In between, the strongest absorption falls back to 1.4 per μm, at 4.18 eV.", "Up to 11 eV, the mean ε₂, smoothed by 0.1 eV, has peaks of 0.68 at 4.8 eV, 0.71 at 6.0 eV and 1.4 at 7.3 eV."]}, "run_times": {"this_property": ["HSE06 single point with band energies (28 atoms, 8 k-points, bands at 4 k-points, spin-polarised): 73 s on 32 vCPUs (Intel Xeon).", "r²SCAN+U+rVV10 single point with independent-particle optics (28 atoms, 48 k-points, 296 bands, k·p interpolation between the k-points, spin-polarised): 4.8 min on 16 vCPUs (Intel Xeon).", "r²SCAN+U+rVV10 single point with independent-particle optics (28 atoms, 48 k-points, 1 k-point for the optics, 82 empty bands, spin-polarised): 3.3 min on 16 vCPUs (Intel Xeon).", "Together these used 2.8 vCPU-hours."]}}